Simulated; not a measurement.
{"formula": "BaBiO3", "space_group": "Fm-3m", "property": "Raman spectrum", "method": {"name": "harmonic modes at Γ, from force constants by perturbation theory in r²SCAN", "program": "The DFT code, with our own scripts for the modes and their symmetries", "known_error": "In our tests on 8 metals, half of 23 measured Raman lines were met within 2.1%, but three were 13 to 15% off; none of those crystals had an imaginary mode at Γ."}, "notes": ["Only a few kinds of bond are examined in naming a mode's motion, so it may also stretch others.", "The lines' areas aren't calculated.", "The k-points can move a metal's low modes far: in our tests a denser mesh raised one by half in one metal, and made a large imaginary one real in another.", "The vibrations are calculated without spin–orbit coupling, which can shift them with such heavy atoms."], "caution": "Some of these results are doubtful; see the notes after them.", "structure": {"cell": {"a": 8.742}, "sites": [["Ba", "8c", 0.25, 0.25, 0.25], ["Bi", "4a", 0, 0, 0], ["Bi", "4b", 0.5, 0.5, 0.5], ["O", "24e", 0.2418, 0, 0]], "relaxed_in": "r²SCAN", "starting_structure": "a calculated one from the Materials Project"}, "values": {"lines_allowed_by_symmetry": 4, "strongest_line_cm-1": null, "strongest_line_percent_of_area": null, "strongest_line_efficiency_1e-9_per_cm_per_sr": null, "total_efficiency_1e-9_per_cm_per_sr": null, "lines": [{"frequency_cm-1": 66, "symmetry": "T2g", "kinetic_energy_and_motion": "Ba 97%"}, {"frequency_cm-1": 281, "symmetry": "T2g", "kinetic_energy_and_motion": "O 97%"}, {"frequency_cm-1": 486, "symmetry": "A1g", "kinetic_energy_and_motion": "O 100%; stretches Bi–O"}, {"frequency_cm-1": 530, "symmetry": "Eg", "kinetic_energy_and_motion": "O 100%; stretches Bi–O"}], "optical_modes_by_where_symmetry_allows_them": {"Raman": "A1g + Eg + 2T2g", "infrared": "4T1u", "neither Raman nor infrared": "T1g + T2u"}}, "ground_state": {"method": "r²SCAN", "program": "dft", "energy_above_hull_meV_per_atom": 21, "magnetic_order": "none"}, "notes_on_the_results": {"notes": ["In r²SCAN the crystal has no gap, so any laser would be in resonance.", "An imaginary frequency means that in r²SCAN the crystal would distort along that vibration. Moving the atoms along the vibration at 130i cm⁻¹ would lower the space group to I4/m, R-3 or C2/m, or further, depending on how its components are combined.", "An imaginary mode, T1g at 130i cm⁻¹, isn't Raman-active, and so isn't among the lines.", "Its harmonic spectrum, by frozen waves, has a mode of 130i cm⁻¹ at Γ, so the crystal may distort at 0 K, and all of this is for the undistorted structure.", "The remaining notes are on the crystal's structure and ground state.", "The crystal lies 21 meV per atom above another structure of this formula, a measured one (COD 2100570) in space group C2/m.", "The ground state's bands, in r²SCAN, touch or overlap only slightly, and that functional can close a real gap."]}, "run_times": {"this_property": ["r²SCAN DFPT Γ-point phonons with their ground state (10 atoms, 8×8×8 k-mesh): 4.6 min on 16 vCPUs (AMD EPYC)."]}}